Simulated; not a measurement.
{"formula": "TcOs", "space_group": "P-6m2", "property": "orbital make-up of the electronic states", "method": {"name": "r²SCAN, with Löwdin's projections of the states", "program": "our DFT code", "known_error": "In our tests on 61 crystals, our DFT code and VASP agreed within 0.05 eV on a centre and 1 point on a share nine times in ten, but another choice of orbitals often changes a share by 10 to 60% of itself, and typically moves a centre by 0.1 eV, or by 0.3 for an early metal's d and 0.7 for a metal's p."}, "notes": ["Our DFT code projects the states on free atoms' orbitals, made orthogonal by Löwdin's method, and our own script averages over energy, so counts and shares are approximate.", "A shell's centre is the mean energy of the middle 80% of its filled states, over all its element's atoms, and its marks are the means around their 10% and 90% points. Its count includes its share of the bonds, so a formally empty shell has one too.", "Energies are from the Fermi level, and states are counted down to −12 eV. A shell may have gaps between its marks, so its centre is a mean and needn't be a level. Weight in a distant band can pull a mark far out, and the centre too.", "Densities of states are of both spins, and are converged to about 5%, except beside narrow peaks and in dips. Those at the Fermi level are averaged over about 0.1 eV, so beside a steep edge they take in its tail.", "The rest of the states lies in shells that aren't named, such as most elements' outer s, or in no orbital, as between the atoms. Most metals' empty p shells aren't projected on, so their neighbours' counts and shares take in part of that weight.", "These states are calculated without spin–orbit coupling, which would split Os 5d."], "structure": {"cell": {"a": 2.737, "c": 4.339}, "sites": [["Tc", "1a", 0, 0, 0], ["Os", "1d", "1/3", "2/3", 0.5]], "relaxed_in": "r²SCAN", "starting_structure": "a calculated one, made by putting other elements into a structure from the Materials Project or the Crystallography Open Database and relaxing it with the learned potential PET-OMat"}, "values": {"filled_shells": {"Tc 4d": {"electrons_per_atom": 6.0, "centre_eV": -2.95, "lower_mark_eV": -5.8, "upper_mark_eV": -0.7}, "Os 5d": {"electrons_per_atom": 6.8, "centre_eV": -3.49, "lower_mark_eV": -6.1, "upper_mark_eV": -1.0}}, "states_at_the_fermi_level_per_eV_per_atom": 0.7, "mean_states_per_eV_per_atom_in_ranges_from_the_fermi_level": {"−1.5 to 0 eV": 1.03, "−0.3 to 0 eV": 0.73, "0 to 0.3 eV": 0.69, "0 to 1.5 eV": 0.66}, "shares_at_the_fermi_level_percent": {"Tc 4d": 53, "Os 5d": 37, "the rest": 10}, "states_at_the_fermi_level_per_eV_per_atom_of_its_element": {"Tc 4d": 0.73, "Os 5d": 0.52}}, "ground_state": {"method": "r²SCAN", "program": "our DFT code", "energy_above_hull_meV_per_atom": 9, "magnetic_order": "none"}, "notes_on_the_results": {"notes": ["Within 1.5 eV of the Fermi level the density of states, per eV and atom and averaged over about 0.1 eV, is highest (1.48) at −1.25 eV. Within 1.5 eV of the Fermi level it is lowest (0.63) at +0.60 eV.", "The remaining notes are on the crystal's structure and ground state.", "The crystal lies 9 meV per atom above another structure of this formula, one from OQMD in space group Pmma."]}, "run_times": {"this_property": ["Our DFT code, r²SCAN single point with density of states (2 atoms, 1,800 k-points, 10,935-point k-mesh for the density of states): 7 s on 4 vCPUs (AMD EPYC)."]}}